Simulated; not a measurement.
{"formula": "LiZnAs", "space_group": "F-43m", "property": "Bader charges", "method": {"name": "r²SCAN, with Bader's analysis of the density", "program": "our DFT code", "known_error": "In our tests on over 100 crystals, our DFT code's and VASP's mean charges of an element differed by 0.01 e in the median, and by about 0.3 e at most, in perchlorates, where our DFT code's match a calculation with all the electrons."}, "notes": ["A Bader charge is not an oxidation state: in a salt it's usually smaller, and in an alloy it also counts how the atoms share the space.", "Our own script averages the atoms' charges, and gives any maximum of the density on a bond between two like atoms of a non-metal or metalloid to those atoms.", "The remaining notes are on the crystal's structure and ground state.", "The gap in r²SCAN is typically 20 to 30% too narrow, by our tests."], "caution": "The crystal's structure or ground state is in some doubt; see the notes after the results.", "values": {"mean_charges_e": {"Li": 0.87, "Zn": 0.49, "As": -1.36}, "mean_basin_volumes_Å3": {"Li": 3.5, "Zn": 16.6, "As": 31.4}}, "structure": {"cell": {"a": 5.905}, "sites": [["Li", "4a", 0, 0, 0], ["Zn", "4b", 0.5, 0.5, 0.5], ["As", "4c", 0.25, 0.25, 0.25]], "relaxed_in": "r²SCAN", "starting_structure": "a calculated one from the Materials Project"}, "ground_state": {"method": "r²SCAN", "program": "our DFT code", "energy_above_hull_meV_per_atom": 0, "magnetic_order": "none"}, "notes_on_the_results": {"notes": ["The remaining notes are on the crystal's structure and ground state.", "Learned potentials relaxed some other structures of this formula and put them higher, and DFT didn't calculate them, so one may still be lower."]}, "run_times": {"this_property": ["Our DFT code, r²SCAN single point with Bader charges (3 atoms, 9×9×9 k-mesh): 3 s on 4 vCPUs (AMD EPYC)."]}}